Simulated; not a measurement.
{"formula": "LiTl2SnBr6", "space_group": "P2_1/c", "property": "magnetic ground state among collinear orders", "method": {"name": "r²SCAN+rVV10", "program": "dft", "known_error": "On insulators without a U in our tests, it told rightly whether a magnet has a net moment or is an antiferromagnet in 124 of 135, missed measured ordered moments by 0.4 μB on average, and gave an order to 9 of 22 that really have none. Its competing phases and elements may have used any of our builds. Put on one zero, their energies agreed within 0.13 meV per atom in nine of ten, but about one magnetic run in fifty ended in another state."}, "notes": ["The moments are spins alone, and a site's is that within a sphere whose radius is about 0.4 of its atom's shortest bond.", "A label such as Br1 counts that element's sites, in the structure's order.", "The values with spin–orbit coupling rest on a further run, with no atom moved and the spins started along c. All the others leave it out."], "caution": "Some of these results are doubtful; see the notes after them.", "values": {"magnetic_order": "antiferromagnetic", "kind_of_order_is_decided_in_this_method": true, "net_moment_μB_per_formula_unit": 0.0, "site_moments_μB": {"Sn": [0.21, -0.21], "Br1": [0.08, -0.08], "Br2": [0.07, -0.07], "Br3": [0.06, -0.06]}, "with_spin_orbit": {"sizes_of_spin_moments_μB": {"Sn": 0.21}}, "without_it_on_the_same_k_points": {"sizes_of_spin_moments_μB": {"Sn": 0.21}}, "list_of_orders": [{"order": "the ground state's order (spins opposed in none of the Sn–Sn pairs at 7.28 Å and all at 7.52 Å)", "energy_meV_per_magnetic_atom": -16.0}, {"order": "spins opposed in none of the Sn–Sn pairs at 7.28 Å and half at 7.52 Å", "energy_meV_per_magnetic_atom": -14.4}, {"order": "spins opposed in all of the Sn–Sn pairs at 7.28 Å and half at 7.52 Å", "energy_meV_per_magnetic_atom": -11.1}, {"order": "spins opposed in all of the Sn–Sn pairs at 7.28 Å and all at 7.52 Å", "energy_meV_per_magnetic_atom": -8.4}, {"order": "parallel spins", "energy_meV_per_magnetic_atom": 0}]}, "structure": {"cell": {"a": 7.272, "b": 7.724, "c": 12.903, "beta": 123.94}, "sites": [["Li", "2a", 0, 0, 0], ["Tl", "4e", 0.2213, 0.0803, 0.7499], ["Sn", "2d", 0.5, 0, 0.5], ["Br", "4e", 0.148, 0.196, 0.4615], ["Br", "4e", 0.2729, 0.693, 0.465], ["Br", "4e", 0.3258, 0.0024, 0.2466]], "relaxed_in": "r²SCAN+rVV10", "starting_structure": "a calculated one from the Alexandria database"}, "ground_state": {"method": "r²SCAN+rVV10", "program": "dft", "energy_above_hull_meV_per_atom": 60}, "notes_on_the_results": {"notes": ["By their coarse meshes of k-points, the list's energies can be several meV off.", "Spins are parallel out to 7.27 Å, and opposed in all of the Sn–Sn pairs at 7.52 Å and in all at 7.55 Å. The spins form alternating (001) layers, 5.4 Å apart.", "This is the lowest state found from seven collinear starts. The list's distances and energies, per Sn, are from rougher runs with fewer k-points, on the structure relaxed from parallel spins. With the two compared states relaxed and with the full k-points, this state lies 17.2 meV per Sn below parallel spins. The list leaves out further states, from −3.5 up.", "In r²SCAN+rVV10, a gap as narrow as this crystal's is often half the real one, or less."]}}